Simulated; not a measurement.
{"formula": "Y3FeAlS7", "space_group": "P6_3", "property": "altermagnetism and spin splitting", "method": {"name": "r²SCAN", "program": "dft", "known_error": "Its classing of a given order agreed with a second analysis for all 137 antiferromagnets in our tests, and r²SCAN overstated the largest splitting by 40% in the one metal that we set against photoemission (Yang et al., arXiv:2405.12575)."}, "notes": ["These values belong to the calculated collinear order, which may well not be the real one, and another order would have others.", "The remaining notes are on the crystal's structure and ground state.", "r²SCAN can choose the wrong magnetic order, or give one to a crystal that really has none."], "caution": "Some of these results are doubtful; see the notes after them.", "values": {"is_altermagnet": true, "largest_spin_moment_within_a_sphere_μB": 3.32, "wave_type": "d", "mean_splitting_in_the_top_1_eV_of_filled_states_eV": 0.018, "mean_splitting_in_the_bottom_1_eV_of_empty_states_eV": 0.009, "largest_splitting_in_those_filled_states_eV": 0.1, "is_clearly_below_other_sorts_of_order": false, "best_other_order_less_best_altermagnet_meV_per_magnetic_atom": 0.0}, "structure": {"cell": {"a": 9.622, "c": 6.144}, "sites": [["Y", "6c", 0.153, 0.3779, 0], ["Fe", "2a", 0, 0, 0.3289], ["Al", "2b", "1/3", "2/3", 0.4247], ["S", "2b", "1/3", "2/3", 0.7878], ["S", "6c", 0.0917, 0.5709, 0.2698], ["S", "6c", 0.1021, 0.2375, 0.5885]], "relaxed_in": "r²SCAN", "starting_structure": "a calculated one from the Materials Project"}, "ground_state": {"method": "r²SCAN", "program": "dft", "energy_above_hull_meV_per_atom": 18, "magnetic_order": "antiferromagnetic", "kind_of_order_is_decided_in_this_method": false}, "notes_on_the_results": {"notes": ["In the calculated order, spins are opposed in all of the Fe–Fe pairs at 3.07 Å. The real crystal's pattern can be another.", "It is an altermagnet, of d-wave type. No translation or inversion takes one spin's atoms to the other's, but a twofold screw rotation does. So the two spins' bands are split, with a sign that changes across two surfaces through Γ. Of the orders that were searched, the best that isn't an altermagnet lies within 1 meV per Fe of it, which is too close to rank. That compares the best order of each sort on the structure and k-points of the search's rougher runs, and so leaves out what each gains by relaxing. The two oppose about the same shares of the near pairs of spins, so a list of orders by those shares may show them as one. An order that alternates from cell to cell is no altermagnet. For each of the 7 distinct ways to double the cell, the one that is most like this order was also run, with no atom moved from this order's own relaxed structure. The lowest of those, which alternates across the (100) planes, lies within 1 meV per Fe of it, which is too close to rank. The energy that is given for the best other order counts the lowest of the doubled cells too.", "The splittings leave out spin–orbit coupling, and are between each band and the same band of the other spin at its k-point. A mean splitting is over a mesh of 251 k-points that is skewed to keep off the planes where symmetry allows no splitting. The largest splitting found in the top 1 eV of the filled states is 0.10 eV, between −0.94 and −0.84 eV from the valence top, at a point near k = (0.23, 0.16, 0.25). Bands are paired in order of energy, which understates a splitting where they cross. Here k is in the reciprocal axes of the conventional cell.", "The remaining notes are on the crystal's structure and ground state.", "The magnetic order is undecided, since the states that were compared may fill their orbitals differently.", "A distortion to a lower symmetry strains the crystal by up to 0.5% and shifts atoms by up to 0.04 Å, which is averaged out in the structure that is given.", "Without a U, the gap in r²SCAN of a compound with moments on an open d shell can be several times too narrow."]}, "run_times": {"this_property": ["r²SCAN single point with band energies (24 atoms, 80 k-points, bands at 125 k-points, spin-polarised): 2.2 min on 16 vCPUs (AMD EPYC).", "r²SCAN single point, 8 runs (spin-polarised): from 40 s to 1.8 min (both of those: 48 atoms, 32 k-points) on 16 vCPUs (AMD EPYC), summing to 9.3 min.", "Together these used 3.1 vCPU-hours."]}}